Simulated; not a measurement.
{"formula": "LaNiCu11", "space_group": "C2/m", "property": "relaxed structure and formation energy", "method": {"name": "r²SCAN", "program": "dft", "known_error": "On alloys and other crystals with few anions or none in our tests, it missed measured formation enthalpies by 0.05 eV per atom and volumes by 1.5% on average. Its competing phases and elements may have used any of our builds. Put on one zero, their energies agreed within 0.13 meV per atom in nine of ten, but about one magnetic run in fifty ended in another state."}, "notes": ["A learned potential took the relaxation's first steps, and DFT finished it. No distortion of lower symmetry was looked for, except any that an order of spins or orbitals brings, so the crystal may be unstable against one.", "The hull is built from a list of measured and predicted phases of these elements, in the same method. Most of those were relaxed by a learned potential and then loosely by DFT, which in a few left the potential's cell as it was.", "In our tests the cohesive energies of 22 transition metals missed by 0.4 eV per atom on average, and a compound carries its elements' errors in proportion.", "The states at the Fermi level are averaged over about 0.1 eV.", "A label such as Cu1 counts that element's sites, in the structure's order.", "The formation energy is relative to double hcp La, ferromagnetic fcc Ni and fcc Cu.", "Our list of phases has no other structure of this formula, so none was compared."], "structure": {"cell": {"a": 4.821, "b": 12.006, "c": 6.374, "beta": 111.15}, "sites": [["La", "2a", 0, 0, 0], ["Ni", "2c", 0, 0, 0.5], ["Cu", "2d", 0, 0.5, 0.5], ["Cu", "4e", 0.25, 0.25, 0], ["Cu", "8j", 0.1159, 0.3835, 0.2338], ["Cu", "8j", 0.1685, 0.1775, 0.3588]], "relaxed_in": "r²SCAN", "before_relaxation": {"source": "a calculated one from the Alexandria database", "space_group": "C2/m", "cell": {"a": 4.869, "b": 12.209, "c": 6.403, "beta": 110.73}, "sites": [["La", "2a", 0, 0, 0], ["Ni", "2c", 0, 0, 0.5], ["Cu", "2d", 0, 0.5, 0.5], ["Cu", "4e", 0.25, 0.25, 0], ["Cu", "8j", 0.1132, 0.3845, 0.231], ["Cu", "8j", 0.1643, 0.1771, 0.359]]}}, "values": {"formation_energy_eV_per_atom": -0.059, "energy_above_hull_meV_per_atom": 40, "cohesive_energy_eV_per_atom": 4.01, "band_gap_eV": 0.0, "states_at_fermi_level_per_eV_per_atom": 0.36, "unenhanced_sommerfeld_coefficient_mJ_per_K2_per_mol_of_atoms": 0.84, "density_g_per_cm3": 8.65, "volume_Å3_per_atom": 13.23, "magnetic_order": "none", "dimensions_of_bonding": 3, "is_polar": false, "nearest_neighbours_Å": {"Cu–Cu": 2.41, "Ni–Cu": 2.41, "La–Cu": 3.02}, "neighbours": {"La": "18 Cu at 3.02 to 3.23 Å and 2 Ni at 3.19 Å", "Ni": "10 Cu (2 at 2.41, 4 at 2.45 and 4 at 2.56 Å) and 2 La at 3.19 Å [icosahedron]", "Cu1": "2 Ni at 2.41 Å, 8 Cu (4 at 2.41 and 4 at 2.62 Å) and 2 La at 3.23 Å [icosahedron]", "Cu2": "10 Cu at 2.41 to 2.61 Å and 2 La at 3.23 Å [icosahedron]", "Cu3": "9 Cu at 2.41 to 2.80 Å, 1 Ni at 2.45 Å and 2 La at 3.10 and 3.13 Å [distorted icosahedron]", "Cu4": "12 Cu at 2.42 to 3.05 Å, 1 Ni at 2.56 Å and 1 La at 3.02 Å"}, "lowest_mixture_of_other_formulas": [{"formula": "LaNiCu12", "space_group": "Fm-3c", "share_of_atoms": 0.942, "formation_energy_eV_per_atom": -0.094, "structure_is_by_analogy": true}, {"formula": "LaNiCu4", "space_group": "P-6m2", "share_of_atoms": 0.058, "formation_energy_eV_per_atom": -0.174, "structure_is_by_analogy": true}], "energy_above_that_mixture_meV_per_atom": 40}, "notes_on_the_results": {"notes": ["The relaxed crystal is itself among the listed phases, one from Alexandria.", "No lower state came from starting with parallel or opposed spins."]}, "run_times": {"relaxation_and_ground_state": ["The learned potential PET-OMat, first guess at the structure, which DFT may not use (13 atoms): 11 s on 4 vCPUs (AMD EPYC).", "r²SCAN single point, 5 runs (13 atoms): from 17 s (240 k-points, light settings) to 34 s (48 k-points, spin-polarised) on 4 vCPUs (Intel Xeon), summing to 2.4 min.", "r²SCAN single point, 8 runs: from 9 s (13 atoms, 240 k-points, spin-polarised, light settings) to 66 s (26 atoms, 120 k-points, spin-polarised, light settings) on 16 vCPUs, summing to 3.6 min.", "r²SCAN relaxation (13 atoms, 240 k-points, 7 steps): 14 s on 16 vCPUs (AMD EPYC).", "r²SCAN single point with band energies (13 atoms, 324 k-points, bands at 414 k-points): 20 s on 16 vCPUs (AMD EPYC).", "Together these used 78 vCPU-minutes."]}}